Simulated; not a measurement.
{"formula": "Mn2Si(P2O7)2", "space_group": "C2/c", "property": "surface energy and band edges", "of": {"face": "(0 0 1)", "termination": "O, with O at 0.38 Å and P at 0.84 Å beneath it as cut"}, "method": {"name": "r²SCAN+U (U = 1.7 eV on Mn) on a slab, with HSE06 for the band edges that are marked so", "program": "dft", "known_error": "Magnets with a gap are untested, and on ten faces of other crystals ionisation energies were on average 0.8 eV too low in r²SCAN and 0.4 eV off in HSE06, and up to 1.7 and 1.1 too low. No slab in those tests had a U."}, "notes": ["The cut parts groups that share a corner in the crystal, and leaves the bridging O on only one of them. Such a face may bond again in a way that wasn't found, and lie much lower.", "The slab was started in the crystal's magnetic order, and no other was tried at the face.", "The band edges are the crystal's own, and leave out the face's states in the gap.", "The moments are sizes, for each element's outermost atoms, however deep those lie. Each is within a sphere whose radius is about 0.4 of its atom's shortest bond, so a change in that bond at the face changes the value by that alone.", "The cut breaks 4.6 Mn–O (2.27 Å) and 4.6 P–O (1.60 Å) bonds per nm², for the two new faces together.", "With a U, the d or f electrons at a face may have several states, and no other was sought.", "The slab is bare and stoichiometric. A learned potential (PET-OMat) chose its cut and starting positions, from which r²SCAN+U relaxed it, with its middle held. A reconstruction may have been missed.", "The remaining notes are on the crystal's structure and ground state.", "In our tests on oxides of divalent Mn or Ni, the gap in r²SCAN with a U was mostly too narrow, by up to 1.8 eV.", "r²SCAN+U can choose the wrong magnetic order, or give one to a crystal that really has none."], "caution": "Some of these results are doubtful; see the notes after them.", "values": {"surface_energy_J_per_m2": 0.9, "ionisation_energy_eV": 7.67, "electron_affinity_eV": 3.27, "ionisation_energy_hse06_eV": 8.4, "electron_affinity_hse06_eV": 2.94, "gap_at_face_eV": 3.36, "filled_surface_states_above_valence_top_eV": 1.04, "tensile_surface_stress_averaged_over_directions_N_per_m": -1.7, "outer_atoms_move_out_from_slab_middle_A": {"O": -0.08}, "moment_within_spheres_of_topmost_atoms_μB": {"Mn": 4.14}, "their_moment_within_spheres_in_the_crystal_μB": {"Mn": 4.21}}, "structure": {"cell": {"a": 17.14, "b": 5.072, "c": 12.411, "beta": 103.35}, "sites": [["Mn", "8f", 0.2461, 0.1544, 0.1313], ["Si", "4e", 0, 0.8511, 0.25], ["P", "8f", 0.1218, 0.3583, 0.6324], ["P", "8f", 0.1338, 0.169, 0.4147], ["O", "8f", 0.0433, 0.3363, 0.6765], ["O", "8f", 0.0636, 0.037, 0.3296], ["O", "8f", 0.0914, 0.2156, 0.5153], ["O", "8f", 0.1393, 0.3591, 0.1177], ["O", "8f", 0.153, 0.426, 0.3697], ["O", "8f", 0.1891, 0.1942, 0.7014], ["O", "8f", 0.2015, 0.0238, 0.9529]], "relaxed_in": "r²SCAN+U (U = 1.7 eV on Mn)", "starting_structure": "a measured one from the Crystallography Open Database", "slab": {"atoms": 84, "thickness_A": 24.2, "surface_cell": {"a": 5.07, "b": 8.94, "gamma": 106.5}}}, "ground_state": {"method": "r²SCAN+U", "program": "dft", "energy_above_hull_meV_per_atom": 0, "magnetic_order": "antiferromagnetic"}, "notes_on_the_results": {"notes": ["Relaxing moves P atoms by up to 1.5 Å, so the values are of a face that has rearranged, and may no longer end as it was cut.", "The surface energy isn't converged with thickness, or else the two slabs' spins or orbitals are in different states: a thinner slab gives 1.07 J/m².", "The surface stress isn't converged with thickness: a thinner slab gives -1.1 N/m."]}, "run_times": {"this_property": ["The learned potential PET-OMat, first guess at the structure, which DFT may not use (42 atoms): 12 s on 4 vCPUs (AMD EPYC).", "The learned potential PET-OMat, screening and relaxations of candidate slabs, 4 runs: from 5.0 min (at most 96 atoms, 1 face) to 30 min (at most 200 atoms, 8 faces) on 16 vCPUs, summing to 46 min.", "r²SCAN+U relaxation in a fixed cell, 6 runs (spin-polarised, cell with vacuum): from 42 s (42 atoms, 8 k-points, 8 steps) to 8.1 min (210 atoms, 4 k-points, 11 steps) on 16 vCPUs (AMD EPYC), summing to 17 min.", "r²SCAN+U single point, 11 runs (spin-polarised): from 16 s (42 atoms, 24 k-points) to 3.8 min (210 atoms, 6 k-points, cell with vacuum) on 16 vCPUs (AMD EPYC), summing to 11 min.", "r²SCAN+U single point with band energies, 5 runs (spin-polarised): from 12 s (42 atoms, 16 k-points, bands at 1 k-point) to 9.3 min (210 atoms, 6 k-points, bands at 17 k-points, cell with vacuum) on 16 vCPUs (AMD EPYC), summing to 16 min.", "HSE06 single point with band energies (42 atoms, 15 k-points, bands at 2 k-points, spin-polarised): 85 s on 16 vCPUs (AMD EPYC).", "HSE06 single point, 2 runs (spin-polarised, cell with vacuum): 1.7 min (42 atoms, 6 k-points) and 2.6 min (84 atoms, 3 k-points) on 16 vCPUs (AMD EPYC).", "Together these used 26 vCPU-hours.", "These runs were for 3 cuts of its faces together."]}}